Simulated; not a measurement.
{"series": "Ions by the loss of Cl from MEtCl2, in the gas", "what_changes": "the central atom, M", "about": "These values are gathered from the members' own records, and the series may have further members that aren't given here. A pair of members is compared in the methods that have both. The methods disagree on it if two put it in opposite orders, each by more than any stated margin, and it's otherwise too close to tell if one is within that margin. Signs are counted likewise. A percentage is null where the mean size is within the margin. Agreement between methods doesn't show that they're right.", "quantities": [{"quantity": "the threshold at 0 K of dissociative attachment, with the electron on what is lost, in eV", "methods_and_checks": ["A threshold is the least energy that an electron has to bring for the parts at rest, with no barrier or resonance calculated, and a negative one means that the step gives out energy. Single points in PySCF, in a triple-zeta basis with diffuse functions (quadruple zeta for CCSD(T)), on ωB97X-D3(BJ) structures, with a shared spin–orbit shift and, unless the value is vertical, zero-point energy. A member may never have been made. Each ion has the lowest form that any start reached. Other isomers weren't searched for, and may lie lower. Thresholds of attachment aren't checked against measurements."], "members": [{"member": "e⁻ + ScEtCl2 → ScEtCl + Cl⁻", "note": "ScEtCl2 has 1 further Sc–C contact at a bonding distance (2.51 Å) and 1 further Sc–H contact at a bonding distance (2.12 Å). ScEtCl has 1 further Sc–C contact at a bonding distance (2.42 Å).", "ωB97M-V": 1.8, "PBE0-D3(BJ)": 1.82, "r²SCAN-D4": 1.85, "B2GP-PLYP-D3(BJ)": 1.95, "CCSD(T)": 1.99}, {"member": "e⁻ + YEtCl2 → YEtCl + Cl⁻", "note": "YEtCl2 has 1 further Y–C contact at a bonding distance (2.68 Å) and 1 further Y–H contact at a bonding distance (2.26 Å).", "ωB97M-V": 2.01, "PBE0-D3(BJ)": 1.92, "r²SCAN-D4": 1.96, "B2GP-PLYP-D3(BJ)": 1.97, "CCSD(T)": 2.02}, {"member": "e⁻ + LaEtCl2 → LaEtCl + Cl⁻", "note": "LaEtCl2 has 1 further La–C contact at a bonding distance (2.87 Å) and 1 further La–H contact at a bonding distance (2.43 Å). LaEtCl has 1 further La–C contact at a bonding distance (2.80 Å) and 1 further La–H contact at a bonding distance (2.66 Å).", "ωB97M-V": 1.89, "PBE0-D3(BJ)": 1.8, "r²SCAN-D4": 1.75, "B2GP-PLYP-D3(BJ)": 1.86, "CCSD(T)": 1.8}, {"member": "e⁻ + TiEtCl2 → TiEtCl + Cl⁻", "note": "TiEtCl2 has 1 further Ti–C contact at a bonding distance (2.44 Å) and 1 further Ti–H contact at a bonding distance (2.06 Å). TiEtCl has 1 further Ti–H contact at a bonding distance (2.10 Å).", "ωB97M-V": 1.19, "PBE0-D3(BJ)": 1.28, "r²SCAN-D4": 1.37, "B2GP-PLYP-D3(BJ)": 1.35, "CCSD(T)": 1.43}, {"member": "e⁻ + ZrEtCl2 → ZrEtCl + Cl⁻", "note": "ZrEtCl2 has 1 further Zr–C contact at a bonding distance (2.58 Å) and 1 further Zr–H contact at a bonding distance (2.15 Å). ZrEtCl has 1 further Zr–C contact at a bonding distance (2.60 Å) and 1 further Zr–H contact at a bonding distance (2.17 Å). The singlet of ZrEtCl lies too close to its triplet to be sure of its spin.", "ωB97M-V": 1.81, "PBE0-D3(BJ)": 1.79, "r²SCAN-D4": 1.79, "B2GP-PLYP-D3(BJ)": 1.91, "CCSD(T)": 1.88}, {"member": "e⁻ + HfEtCl2 → HfEtCl + Cl⁻", "ωB97M-V": 1.55, "PBE0-D3(BJ)": 1.82, "r²SCAN-D4": 1.87, "B2GP-PLYP-D3(BJ)": 1.7, "CCSD(T)": 1.53}, {"member": "e⁻ + TaEtCl2 → TaEtCl + Cl⁻", "note": "TaEtCl has 2 further Ta–H contacts at a bonding distance (2.09 Å). The methods disagree on the spin of TaEtCl: the quartet is lower in PBE0-D3(BJ), by up to 0.05 eV. The relaxed TaEtCl is taken as the doublet in every method. The singlet of TaEtCl2 lies too close to its triplet to be sure of its spin. Its own record has more doubts.", "ωB97M-V": 1.08, "PBE0-D3(BJ)": 1.32, "r²SCAN-D4": 1.29, "B2GP-PLYP-D3(BJ)": 1.25, "CCSD(T)": 1.16}, {"member": "e⁻ + BEtCl2 → BEtCl + Cl⁻", "ωB97M-V": 1.73, "PBE0-D3(BJ)": 1.63, "r²SCAN-D4": 1.52, "B2GP-PLYP-D3(BJ)": 1.64, "CCSD(T)": 1.67}, {"member": "e⁻ + AlEtCl2 → AlEtCl + Cl⁻", "ωB97M-V": 1.58, "PBE0-D3(BJ)": 1.44, "r²SCAN-D4": 1.45, "B2GP-PLYP-D3(BJ)": 1.53, "CCSD(T)": 1.59}, {"member": "e⁻ + GaEtCl2 → GaEtCl + Cl⁻", "ωB97M-V": 0.77, "PBE0-D3(BJ)": 0.78, "r²SCAN-D4": 0.75, "B2GP-PLYP-D3(BJ)": 0.83, "CCSD(T)": 0.87}, {"member": "e⁻ + InEtCl2 → InEtCl + Cl⁻", "ωB97M-V": 0.35, "PBE0-D3(BJ)": 0.3, "r²SCAN-D4": 0.25, "B2GP-PLYP-D3(BJ)": 0.32, "CCSD(T)": 0.37}, {"member": "e⁻ + SiEtCl2 → SiEtCl + Cl⁻", "ωB97M-V": -0.3, "PBE0-D3(BJ)": 0.04, "r²SCAN-D4": 0.14, "B2GP-PLYP-D3(BJ)": -0.1, "CCSD(T)": -0.2}, {"member": "e⁻ + GeEtCl2 → GeEtCl + Cl⁻", "ωB97M-V": -0.94, "PBE0-D3(BJ)": -0.72, "r²SCAN-D4": -0.66, "B2GP-PLYP-D3(BJ)": -0.83, "CCSD(T)": -0.89}, {"member": "e⁻ + SnEtCl2 → SnEtCl + Cl⁻", "ωB97M-V": -0.96, "PBE0-D3(BJ)": -0.81, "r²SCAN-D4": -0.73, "B2GP-PLYP-D3(BJ)": -0.95, "CCSD(T)": -0.97}, {"member": "e⁻ + SbEtCl2 → SbEtCl + Cl⁻", "ωB97M-V": -0.12, "PBE0-D3(BJ)": -0.05, "r²SCAN-D4": -0.09, "B2GP-PLYP-D3(BJ)": -0.07, "CCSD(T)": -0.07}], "agreement": {"margin": 0.05, "all methods": {"on_each_member's_sign": {"agree": 13, "disagree": 1, "too_close_to_tell": 1}, "on_each_pair's_order": {"agree": 93, "disagree": 7, "too_close_to_tell": 5}}, "PBE0-D3(BJ) against ωB97M-V": {"on_each_member's_sign": {"agree": 13, "disagree": 0, "too_close_to_tell": 2}, "on_each_pair's_order": {"agree": 94, "disagree": 2, "too_close_to_tell": 9}, "mean_difference": 0.0613, "mean_absolute_difference_as_percent_of_the_mean_size": 10.5, "mean_absolute_difference_in_changes_between_members_as_percent_of_their_mean_size": 15.0}, "r²SCAN-D4 against ωB97M-V": {"on_each_member's_sign": {"agree": 14, "disagree": 1}, "on_each_pair's_order": {"agree": 95, "disagree": 5, "too_close_to_tell": 5}, "mean_difference": 0.0713, "mean_absolute_difference_as_percent_of_the_mean_size": 13.3, "mean_absolute_difference_in_changes_between_members_as_percent_of_their_mean_size": 19.2}, "B2GP-PLYP-D3(BJ) against ωB97M-V": {"on_each_member's_sign": {"agree": 15, "disagree": 0}, "on_each_pair's_order": {"agree": 97, "disagree": 2, "too_close_to_tell": 6}, "mean_difference": 0.0613, "mean_absolute_difference_as_percent_of_the_mean_size": 7.7, "mean_absolute_difference_in_changes_between_members_as_percent_of_their_mean_size": 9.4}, "CCSD(T) against ωB97M-V": {"on_each_member's_sign": {"agree": 15, "disagree": 0}, "on_each_pair's_order": {"agree": 99, "disagree": 2, "too_close_to_tell": 4}, "mean_difference": 0.0493, "mean_absolute_difference_as_percent_of_the_mean_size": 6.1, "mean_absolute_difference_in_changes_between_members_as_percent_of_their_mean_size": 8.4}}}, {"quantity": "the threshold at 0 K of dissociative ionisation, in eV", "methods_and_checks": ["A threshold is the least energy that an electron has to bring for the parts at rest, with no barrier or resonance calculated, and a negative one means that the step gives out energy. Single points in PySCF, in a triple-zeta basis with diffuse functions (quadruple zeta for CCSD(T)), on ωB97X-D3(BJ) structures, with a shared spin–orbit shift and, unless the value is vertical, zero-point energy. A member may never have been made. Each ion has the lowest form that any start reached. Other isomers weren't searched for, and may lie lower. The check that follows covers only the members that are marked as within it. On 16 measured thresholds of dissociative ionisation (of halomethanes, three hydrides and three carbonyls), ωB97M-V is off by a mean of 0.25 eV (2.1%), which passes the limit of 3% that was set beforehand, as do its trends."], "members": [{"member": "e⁻ + ScEtCl2 → ScEtCl⁺ + Cl + 2 e⁻", "note": "ScEtCl2 has 1 further Sc–C contact at a bonding distance (2.51 Å) and 1 further Sc–H contact at a bonding distance (2.12 Å).", "ωB97M-V": 11.51, "PBE0-D3(BJ)": 11.45, "r²SCAN-D4": 11.48, "B2GP-PLYP-D3(BJ)": 11.58, "CCSD(T)": 11.63}, {"member": "e⁻ + YEtCl2 → YEtCl⁺ (rearranged) + Cl + 2 e⁻", "note": "YEtCl2 has 1 further Y–C contact at a bonding distance (2.68 Å) and 1 further Y–H contact at a bonding distance (2.26 Å). YEtCl⁺ has 1 new Y–C contact at a bonding distance (2.61 Å) and 1 new Y–H contact at a bonding distance (2.22 Å). So this value isn't comparable with an intact ion's.", "ωB97M-V": 11.26, "PBE0-D3(BJ)": 11.16, "r²SCAN-D4": 11.19, "B2GP-PLYP-D3(BJ)": 11.27, "CCSD(T)": 11.3}, {"member": "e⁻ + LaEtCl2 → LaEtCl⁺ + Cl + 2 e⁻", "note": "LaEtCl2 has 1 further La–C contact at a bonding distance (2.87 Å) and 1 further La–H contact at a bonding distance (2.43 Å).", "ωB97M-V": 10.65, "PBE0-D3(BJ)": 10.58, "r²SCAN-D4": 10.59, "B2GP-PLYP-D3(BJ)": 10.66, "CCSD(T)": 10.61}, {"member": "e⁻ + TiEtCl2 → TiEtCl⁺ + Cl + 2 e⁻", "note": "TiEtCl2 has 1 further Ti–C contact at a bonding distance (2.44 Å) and 1 further Ti–H contact at a bonding distance (2.06 Å).", "ωB97M-V": 11.58, "PBE0-D3(BJ)": 11.58, "r²SCAN-D4": 11.71, "B2GP-PLYP-D3(BJ)": 11.66, "CCSD(T)": 11.75}, {"member": "e⁻ + ZrEtCl2 → ZrEtCl⁺ + Cl + 2 e⁻", "note": "ZrEtCl2 has 1 further Zr–C contact at a bonding distance (2.58 Å) and 1 further Zr–H contact at a bonding distance (2.15 Å).", "ωB97M-V": 11.67, "PBE0-D3(BJ)": 11.66, "r²SCAN-D4": 11.73, "B2GP-PLYP-D3(BJ)": 11.71, "CCSD(T)": 11.74}, {"member": "e⁻ + HfEtCl2 → HfEtCl⁺ (rearranged) + Cl + 2 e⁻", "note": "HfEtCl⁺ has 1 new Hf–C contact at a bonding distance (2.44 Å). So this value isn't comparable with an intact ion's.", "ωB97M-V": 11.81, "PBE0-D3(BJ)": 11.73, "r²SCAN-D4": 11.81, "B2GP-PLYP-D3(BJ)": 11.79, "CCSD(T)": 11.81}, {"member": "e⁻ + TaEtCl2 → TaEtCl⁺ (rearranged) + Cl + 2 e⁻", "note": "TaEtCl⁺ has 1 new Ta–C contact at a bonding distance (2.47 Å) and 1 new Ta–H contact at a bonding distance (2.07 Å). So this value isn't comparable with an intact ion's. The singlet of TaEtCl2 lies too close to its triplet to be sure of its spin.", "ωB97M-V": 11.69, "PBE0-D3(BJ)": 11.63, "r²SCAN-D4": 11.66, "B2GP-PLYP-D3(BJ)": 11.69, "CCSD(T)": 11.72}, {"member": "e⁻ + BEtCl2 → BEtCl⁺ + Cl + 2 e⁻", "ωB97M-V": 11.74, "PBE0-D3(BJ)": 11.8, "r²SCAN-D4": 11.78, "B2GP-PLYP-D3(BJ)": 11.69, "CCSD(T)": 11.79}, {"member": "e⁻ + AlEtCl2 → AlEtCl⁺ + Cl + 2 e⁻", "ωB97M-V": 11.9, "PBE0-D3(BJ)": 11.88, "r²SCAN-D4": 11.98, "B2GP-PLYP-D3(BJ)": 11.85, "CCSD(T)": 11.96}, {"member": "e⁻ + GaEtCl2 → GaEtCl⁺ + Cl + 2 e⁻", "ωB97M-V": 11.21, "PBE0-D3(BJ)": 11.17, "r²SCAN-D4": 11.27, "B2GP-PLYP-D3(BJ)": 11.16, "CCSD(T)": 11.28}, {"member": "e⁻ + InEtCl2 → InEtCl⁺ + Cl + 2 e⁻", "ωB97M-V": 10.75, "PBE0-D3(BJ)": 10.66, "r²SCAN-D4": 10.74, "B2GP-PLYP-D3(BJ)": 10.65, "CCSD(T)": 10.75}, {"member": "e⁻ + SiEtCl2 → SiEtCl⁺ + Cl + 2 e⁻", "ωB97M-V": 11.66, "PBE0-D3(BJ)": 11.75, "r²SCAN-D4": 11.79, "B2GP-PLYP-D3(BJ)": 11.67, "CCSD(T)": 11.76}, {"member": "e⁻ + GeEtCl2 → GeEtCl⁺ + Cl + 2 e⁻", "ωB97M-V": 11.11, "PBE0-D3(BJ)": 11.12, "r²SCAN-D4": 11.18, "B2GP-PLYP-D3(BJ)": 11.1, "CCSD(T)": 11.19}, {"member": "e⁻ + SnEtCl2 → SnEtCl⁺ + Cl + 2 e⁻", "ωB97M-V": 10.75, "PBE0-D3(BJ)": 10.69, "r²SCAN-D4": 10.73, "B2GP-PLYP-D3(BJ)": 10.64, "CCSD(T)": 10.75}, {"member": "e⁻ + SbEtCl2 → SbEtCl⁺ + Cl + 2 e⁻", "ωB97M-V": 11.27, "PBE0-D3(BJ)": 11.26, "r²SCAN-D4": 11.3, "B2GP-PLYP-D3(BJ)": 11.25, "CCSD(T)": 11.28}], "agreement": {"margin": 0.05, "all methods": {"on_each_member's_sign": {"agree": 15, "disagree": 0}, "on_each_pair's_order": {"agree": 85, "disagree": 2, "too_close_to_tell": 18}}, "PBE0-D3(BJ) against ωB97M-V": {"on_each_member's_sign": {"agree": 15, "disagree": 0}, "on_each_pair's_order": {"agree": 92, "disagree": 1, "too_close_to_tell": 12}, "mean_difference": -0.0293, "mean_absolute_difference_as_percent_of_the_mean_size": 0.4, "mean_absolute_difference_in_changes_between_members_as_percent_of_their_mean_size": 13.1}, "r²SCAN-D4 against ωB97M-V": {"on_each_member's_sign": {"agree": 15, "disagree": 0}, "on_each_pair's_order": {"agree": 90, "disagree": 0, "too_close_to_tell": 15}, "mean_difference": 0.0253, "mean_absolute_difference_as_percent_of_the_mean_size": 0.5, "mean_absolute_difference_in_changes_between_members_as_percent_of_their_mean_size": 15.7}, "B2GP-PLYP-D3(BJ) against ωB97M-V": {"on_each_member's_sign": {"agree": 15, "disagree": 0}, "on_each_pair's_order": {"agree": 90, "disagree": 0, "too_close_to_tell": 15}, "mean_difference": -0.0127, "mean_absolute_difference_as_percent_of_the_mean_size": 0.4, "mean_absolute_difference_in_changes_between_members_as_percent_of_their_mean_size": 13.3}, "CCSD(T) against ωB97M-V": {"on_each_member's_sign": {"agree": 15, "disagree": 0}, "on_each_pair's_order": {"agree": 89, "disagree": 0, "too_close_to_tell": 16}, "mean_difference": 0.0507, "mean_absolute_difference_as_percent_of_the_mean_size": 0.5, "mean_absolute_difference_in_changes_between_members_as_percent_of_their_mean_size": 13.2}}}, {"quantity": "the threshold at 0 K of dissociative attachment, with the electron on what remains, in eV", "methods_and_checks": ["A threshold is the least energy that an electron has to bring for the parts at rest, with no barrier or resonance calculated, and a negative one means that the step gives out energy. Single points in PySCF, in a triple-zeta basis with diffuse functions (quadruple zeta for CCSD(T)), on ωB97X-D3(BJ) structures, with a shared spin–orbit shift and, unless the value is vertical, zero-point energy. A member may never have been made. Each ion has the lowest form that any start reached. Other isomers weren't searched for, and may lie lower. Thresholds of attachment aren't checked against measurements."], "members": [{"member": "e⁻ + ScEtCl2 → ScEtCl⁻ + Cl", "note": "ScEtCl2 has 1 further Sc–C contact at a bonding distance (2.51 Å) and 1 further Sc–H contact at a bonding distance (2.12 Å). In the reference determinant of CCSD(T), ScEtCl⁻ is a mixture of spins (⟨S²⟩ is 0.57, against 0.00 for a pure singlet), which makes CCSD(T) less sure.", "ωB97M-V": 4.41, "PBE0-D3(BJ)": 4.4, "r²SCAN-D4": 4.51, "B2GP-PLYP-D3(BJ)": 4.45, "CCSD(T)": 4.39}, {"member": "e⁻ + YEtCl2 → YEtCl⁻ + Cl", "note": "YEtCl2 has 1 further Y–C contact at a bonding distance (2.68 Å) and 1 further Y–H contact at a bonding distance (2.26 Å).", "ωB97M-V": 4.4, "PBE0-D3(BJ)": 4.38, "r²SCAN-D4": 4.58, "B2GP-PLYP-D3(BJ)": 4.31, "CCSD(T)": 4.16}, {"member": "e⁻ + LaEtCl2 → LaEtCl⁻ + Cl", "note": "LaEtCl2 has 1 further La–C contact at a bonding distance (2.87 Å) and 1 further La–H contact at a bonding distance (2.43 Å).", "ωB97M-V": 4.54, "PBE0-D3(BJ)": 4.52, "r²SCAN-D4": 4.49, "B2GP-PLYP-D3(BJ)": 4.46, "CCSD(T)": 4.21}, {"member": "e⁻ + TiEtCl2 → TiEtCl⁻ (rearranged) + Cl", "note": "TiEtCl2 has 1 further Ti–C contact at a bonding distance (2.44 Å) and 1 further Ti–H contact at a bonding distance (2.06 Å). TiEtCl⁻ has 1 stretched or broken Ti–H bond (3.25 Å). So this value isn't comparable with an intact ion's. The doublet of TiEtCl⁻ lies too close to its quartet to be sure of its spin.", "ωB97M-V": 4.1, "PBE0-D3(BJ)": 4.07, "r²SCAN-D4": 4.22, "B2GP-PLYP-D3(BJ)": 4.25, "CCSD(T)": 4.3}, {"member": "e⁻ + ZrEtCl2 → ZrEtCl⁻ + Cl", "note": "ZrEtCl2 has 1 further Zr–C contact at a bonding distance (2.58 Å) and 1 further Zr–H contact at a bonding distance (2.15 Å). In the reference determinant of B2GP-PLYP-D3(BJ), ZrEtCl⁻ is a mixture of spins (⟨S²⟩ is 1.13, against 0.75 for a pure doublet), which makes B2GP-PLYP-D3(BJ) less sure.", "ωB97M-V": 4.52, "PBE0-D3(BJ)": 4.63, "r²SCAN-D4": 4.66, "B2GP-PLYP-D3(BJ)": 4.65, "CCSD(T)": 4.41}, {"member": "e⁻ + HfEtCl2 → HfEtCl⁻ + Cl", "ωB97M-V": 4.42, "PBE0-D3(BJ)": 4.49, "r²SCAN-D4": 4.65, "B2GP-PLYP-D3(BJ)": 4.45, "CCSD(T)": 4.3}, {"member": "e⁻ + TaEtCl2 → TaEtCl⁻ + Cl", "note": "The methods disagree on the spin of TaEtCl⁻: the singlet is lower in r²SCAN-D4, by up to 0.21 eV. The relaxed TaEtCl⁻ is taken as the triplet in every method. The singlet of TaEtCl2 lies too close to its triplet to be sure of its spin.", "ωB97M-V": 3.9, "PBE0-D3(BJ)": 4.13, "r²SCAN-D4": 4.33, "B2GP-PLYP-D3(BJ)": 4.02, "CCSD(T)": 3.83}, {"member": "e⁻ + BEtCl2 → BEtCl⁻ + Cl", "ωB97M-V": 4.55, "PBE0-D3(BJ)": 4.64, "r²SCAN-D4": 4.64, "B2GP-PLYP-D3(BJ)": 4.57, "CCSD(T)": 4.42}, {"member": "e⁻ + AlEtCl2 → AlEtCl⁻ + Cl", "ωB97M-V": 3.56, "PBE0-D3(BJ)": 3.53, "r²SCAN-D4": 3.67, "B2GP-PLYP-D3(BJ)": 3.58, "CCSD(T)": 3.49}, {"member": "e⁻ + GaEtCl2 → GaEtCl⁻ + Cl", "ωB97M-V": 2.47, "PBE0-D3(BJ)": 2.55, "r²SCAN-D4": 2.59, "B2GP-PLYP-D3(BJ)": 2.53, "CCSD(T)": 2.48}, {"member": "e⁻ + InEtCl2 → InEtCl⁻ + Cl", "ωB97M-V": 1.89, "PBE0-D3(BJ)": 1.91, "r²SCAN-D4": 1.92, "B2GP-PLYP-D3(BJ)": 1.81, "CCSD(T)": 1.8}, {"member": "e⁻ + SiEtCl2 → SiEtCl⁻ + Cl", "ωB97M-V": 2.5, "PBE0-D3(BJ)": 2.56, "r²SCAN-D4": 2.62, "B2GP-PLYP-D3(BJ)": 2.54, "CCSD(T)": 2.43}, {"member": "e⁻ + GeEtCl2 → GeEtCl⁻ + Cl", "ωB97M-V": 1.62, "PBE0-D3(BJ)": 1.7, "r²SCAN-D4": 1.72, "B2GP-PLYP-D3(BJ)": 1.64, "CCSD(T)": 1.56}, {"member": "e⁻ + SnEtCl2 → SnEtCl⁻ + Cl", "ωB97M-V": 1.39, "PBE0-D3(BJ)": 1.44, "r²SCAN-D4": 1.49, "B2GP-PLYP-D3(BJ)": 1.35, "CCSD(T)": 1.3}, {"member": "e⁻ + SbEtCl2 → SbEtCl⁻ + Cl", "ωB97M-V": 2.02, "PBE0-D3(BJ)": 2.11, "r²SCAN-D4": 2.15, "B2GP-PLYP-D3(BJ)": 2.05, "CCSD(T)": 1.98}], "agreement": {"margin": 0.05, "all methods": {"on_each_member's_sign": {"agree": 15, "disagree": 0}, "on_each_pair's_order": {"agree": 87, "disagree": 8, "too_close_to_tell": 10}}, "PBE0-D3(BJ) against ωB97M-V": {"on_each_member's_sign": {"agree": 15, "disagree": 0}, "on_each_pair's_order": {"agree": 96, "disagree": 1, "too_close_to_tell": 8}, "mean_difference": 0.0513, "mean_absolute_difference_as_percent_of_the_mean_size": 2.0, "mean_absolute_difference_in_changes_between_members_as_percent_of_their_mean_size": 5.6}, "r²SCAN-D4 against ωB97M-V": {"on_each_member's_sign": {"agree": 15, "disagree": 0}, "on_each_pair's_order": {"agree": 92, "disagree": 3, "too_close_to_tell": 10}, "mean_difference": 0.13, "mean_absolute_difference_as_percent_of_the_mean_size": 4.1, "mean_absolute_difference_in_changes_between_members_as_percent_of_their_mean_size": 7.3}, "B2GP-PLYP-D3(BJ) against ωB97M-V": {"on_each_member's_sign": {"agree": 15, "disagree": 0}, "on_each_pair's_order": {"agree": 96, "disagree": 0, "too_close_to_tell": 9}, "mean_difference": 0.0247, "mean_absolute_difference_as_percent_of_the_mean_size": 1.9, "mean_absolute_difference_in_changes_between_members_as_percent_of_their_mean_size": 6.1}, "CCSD(T) against ωB97M-V": {"on_each_member's_sign": {"agree": 15, "disagree": 0}, "on_each_pair's_order": {"agree": 90, "disagree": 4, "too_close_to_tell": 11}, "mean_difference": -0.082, "mean_absolute_difference_as_percent_of_the_mean_size": 3.3, "mean_absolute_difference_in_changes_between_members_as_percent_of_their_mean_size": 8.7}}}]}